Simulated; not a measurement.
{"material": "amorphous Ge₃₀As₁₃S₃₁Se₂₆", "family": "selector and phase-change alloys", "design": {"base": "Se", "second": "As", "second_percent": 13, "third": "Ge", "third_percent": 30, "fourth": "S", "fourth_percent": 31}, "nominal_atomic_percent": {"As": 13.0, "Ge": 30.0, "S": 31.0, "Se": 26.0}, "method": "One cell of this glass, which learned potentials quenched from the melt and DFT then relaxed. One cell's values scatter about the glass's. The melts were cooled under a load, which was chosen to bring six trial glasses near their measured densities. So fast a quench leaves more disorder than a real glass has, and the composition may really crystallise or unmix. VASP then calculated the cells in r²SCAN+rVV10 at one k-point, without spin. A cell counts as relaxed if no force is over 0.15 eV/Å. A learned potential proposes how the ions follow a strain or a field, and directions in which it slides are pinned. That can leave one cell's modulus a fifth too high. The moduli are Voigt's averages, an upper bound. Neighbours are counted within 0.4 Å of the sum of their covalent radii but not across four-membered rings, and their means are over the atoms. The mean bond length averages each kind of bond's median. The formation energy is from the elements' crystals and molecules, whose runs had their own cutoff and k-meshes, with no correction. The electrons' responses are plain r²SCAN's. The spectrum is of independent electrons on a finer mesh, with the empty bands raised by HSE06's shift. Tauc's line is fitted where α is 100,000 to 400,000 per cm. The index is at 1550 nm, from that spectrum alone. The index leaves out the defects' absorption, below the Tauc gap or under 0.25 eV in r²SCAN. A nearly gapless cell's index can be a fifth from the others'.", "check_against_measurements": {"summary": "Against measurements on chalcogenide films and glasses, this method's mean error, and its root-mean-square error in a change, were: density 3% low and 4% (32 cases, and 1 with no value); Young's modulus 14% low and 20% (32 cases); index 7% high and 11% (18 cases); dielectric constant κ 4% high and 24% (8 cases, and 2 with no value); Tauc gap 22% low and 29% (27 cases). Over amorphous materials of all sorts, they were 1% high and 2% for 50 bond lengths, and 1% high and 13% for 53 coordination numbers. Between like materials the Tauc gap did no better than predicting no change. There were too few cases to judge dielectric constant κ. No formation energy or thermal conductivity was compared.", "properties": {"density": {"bar": "met", "least_change_taken_as_resolved": "10%"}, "Young's modulus": {"bar": "missed, with an error in a change of 20%, against a bar of 13% and 44% for predicting no change", "least_change_taken_as_resolved": "22%"}, "refractive index": {"bar": "missed, with an error in a change of 11%, against a bar of 3.5% and 22% for predicting no change", "least_change_taken_as_resolved": "13%"}, "mean bond length": {"bar": "missed, with an error in a change of 2.7% among films, against a bar of 2% and 22% for predicting no change", "least_change_taken_as_resolved": "4%"}, "mean coordination number": {"bar": "missed, with an error in a change of 13% (15% among films), against a bar of 10% and 69% for predicting no change", "least_change_taken_as_resolved": "17%"}}, "failed": {"Tauc gap, between like materials": "an error in a change of 29%, against a bar of 9% and 24% for predicting no change"}}, "atoms_in_the_cell": {"As": 12, "Ge": 30, "S": 31, "Se": 26}, "density_g_per_cm3": 3.7, "youngs_modulus_gpa": 21.929, "mean_coordination": 2.707, "mean_bond_length_angstrom": 2.334, "formation_energy_ev_per_atom": -0.18, "bulk_modulus_gpa": 15.492, "shear_modulus_gpa": 8.674, "failures": [], "structure_from_the_learned_potential": {"cubic_cell_side_angstrom": 13.951, "positions_angstrom": {"As": [[13.605, 13.653, 11.983], [6.597, 10.553, 13.7], [3.296, 7.81, 6.308], [9.388, 9.621, 4.238], [9.96, 11.552, 10.363], [3.488, 10.19, 5.639], [8.237, 2.686, 9.933], [12.673, 9.861, 3.377], [10.182, 3.32, 1.509], [8.66, 10.636, 6.412], [13.737, 5.662, 5.263], [12.05, 10.688, 9.2]], "Ge": [[4.037, 9.352, 11.378], [9.066, 4.5, 7.311], [2.642, 4.272, 3.38], [4.525, 0.123, 9.88], [1.03, 7.773, 5.428], [6.209, 0.351, 13.28], [3.881, 13.47, 13.419], [4.585, 6.951, 4.425], [2.483, 2.969, 0.036], [1.038, 0.617, 8.643], [4.841, 6.787, 10.185], [9.871, 2.08, 4.973], [12.267, 10.429, 0.125], [11.184, 13.03, 11.997], [10.931, 0.097, 7.924], [5.88, 10.008, 5.276], [1.591, 9.583, 13.766], [5.666, 3.465, 1.641], [13.085, 7.592, 8.46], [11.308, 2.324, 13.43], [8.491, 5.834, 10.839], [13.108, 7.483, 12.357], [0.1, 12.567, 6.199], [7.236, 4.695, 4.449], [3.459, 12.09, 7.211], [4.516, 11.387, 0.719], [3.935, 3.342, 10.842], [11.322, 5.869, 13.134], [2.622, 11.964, 3.75], [11.491, 12.844, 4.574]], "S": [[4.425, 4.132, 13.892], [5.458, 5.273, 5.633], [2.035, 10.284, 11.721], [7.485, 3.989, 11.59], [10.111, 11.565, 3.313], [11.118, 8.665, 8.822], [10.71, 3.084, 6.765], [7.042, 9.148, 6.973], [9.076, 12.991, 8.922], [5.182, 12.368, 8.591], [3.949, 8.651, 9.282], [3.402, 9.462, 1.076], [9.973, 0.976, 12.228], [10.9, 12.142, 0.111], [12.195, 9.52, 12.047], [7.007, 5.2, 2.276], [0.329, 11.225, 0.671], [12.875, 5.636, 7.336], [11.865, 11.89, 7.141], [7.192, 3.51, 8.084], [11.659, 8.88, 1.572], [9.381, 6.905, 12.573], [11.71, 4.008, 11.99], [3.795, 5.092, 9.276], [13.389, 1.049, 10.147], [9.726, 13.92, 5.763], [2.971, 13.646, 11.392], [3.388, 6.258, 2.685], [8.902, 5.8, 5.475], [2.667, 0.829, 0.783], [0.765, 7.52, 13.909]], "Se": [[0.35, 9.195, 7.227], [13.353, 1.175, 13.852], [1.006, 3.776, 1.731], [10.223, 5.204, 9.28], [11.444, 2.074, 3.175], [11.451, 8.563, 4.966], [4.365, 2.609, 3.419], [7.118, 7.228, 9.577], [6.088, 8.512, 3.44], [4.473, 7.3, 12.481], [6.698, 0.651, 10.838], [5.858, 10.868, 11.443], [1.4, 12.166, 8.553], [3.35, 13.65, 5.499], [4.839, 12.435, 2.774], [7.776, 12.606, 13.837], [1.809, 4.298, 5.606], [7.108, 11.98, 5.105], [3.239, 1.77, 8.642], [0.876, 8.769, 3.319], [13.939, 1.068, 6.603], [7.214, 1.849, 0.859], [11.37, 5.424, 1.518], [7.557, 2.339, 4.572], [0.295, 6.824, 10.386], [1.69, 3.551, 11.878]]}}, "structure_relaxed_by_dft": {"cubic_cell_side_angstrom": 14.008, "positions_angstrom": {"As": [[13.705, 13.775, 12.105], [6.54, 10.497, 13.9], [3.399, 7.851, 6.268], [9.546, 9.949, 4.349], [10.092, 11.493, 10.673], [3.553, 10.267, 5.683], [8.547, 2.674, 9.642], [12.806, 10.11, 3.407], [10.058, 3.37, 1.208], [8.649, 10.912, 6.481], [13.825, 5.81, 5.291], [12.237, 10.829, 9.436]], "Ge": [[3.972, 9.255, 11.448], [9.26, 4.669, 7.115], [2.689, 4.319, 3.337], [4.503, 13.987, 10.068], [1.084, 7.905, 5.505], [6.187, 0.203, 13.349], [3.847, 13.441, 13.525], [4.65, 7.008, 4.334], [2.519, 2.89, 0.025], [1.092, 0.462, 8.673], [4.745, 6.73, 10.104], [9.862, 1.991, 5.057], [12.321, 10.467, 0.211], [11.297, 13.106, 12.152], [10.781, 0.119, 8.358], [5.94, 10.095, 5.2], [1.562, 9.513, 13.851], [5.711, 3.304, 1.676], [13.248, 7.668, 8.558], [11.247, 2.428, 13.295], [8.558, 5.872, 10.601], [13.163, 7.489, 12.425], [13.611, 12.591, 6.115], [7.313, 4.732, 4.357], [3.534, 12.111, 7.334], [4.444, 11.391, 0.782], [3.907, 3.386, 10.806], [11.315, 5.895, 12.895], [2.577, 12.151, 3.94], [11.423, 13.27, 4.709]], "S": [[4.522, 3.926, 13.916], [5.55, 5.353, 5.563], [1.933, 10.138, 11.77], [7.838, 3.914, 11.389], [10.239, 11.867, 3.374], [11.318, 8.782, 8.973], [10.908, 3.244, 6.552], [7.132, 9.258, 6.891], [9.032, 12.837, 9.293], [5.283, 12.397, 8.695], [3.902, 8.666, 9.3], [3.445, 9.375, 0.998], [9.969, 0.922, 12.213], [11.04, 12.257, 0.239], [12.242, 9.543, 12.203], [7.017, 5.114, 2.171], [0.371, 11.201, 0.723], [13.13, 5.688, 7.421], [11.746, 12.014, 7.539], [7.445, 3.674, 7.957], [11.698, 8.983, 1.718], [9.474, 7.059, 12.252], [11.709, 4.034, 11.759], [3.674, 5.071, 9.147], [13.491, 0.946, 10.176], [9.638, 13.998, 6.125], [2.898, 13.463, 11.515], [3.476, 6.267, 2.584], [9.017, 5.898, 5.213], [2.581, 0.756, 0.805], [0.666, 7.474, 0.069]], "Se": [[0.476, 9.277, 7.367], [13.316, 1.344, 13.864], [1.054, 3.765, 1.717], [10.314, 5.684, 8.981], [11.301, 1.316, 3.302], [11.652, 9.05, 5.204], [4.344, 2.606, 3.485], [7.006, 7.241, 9.52], [6.12, 8.595, 3.347], [4.371, 7.14, 12.438], [6.483, 0.862, 11.025], [5.779, 10.782, 11.623], [1.537, 12.122, 8.69], [3.519, 13.729, 5.662], [4.763, 12.46, 2.845], [7.814, 12.505, 13.816], [1.87, 4.47, 5.574], [7.098, 12.113, 5.021], [3.268, 1.655, 8.763], [0.974, 9.017, 3.449], [13.935, 1.006, 6.705], [7.144, 1.504, 1.11], [11.179, 5.43, 1.23], [7.574, 2.37, 4.6], [0.353, 6.836, 10.48], [1.682, 3.51, 11.945]]}}, "run_times": ["melt and quench on a learned NEP in LAMMPS, and an anneal on PET-MAD-S 1.6, 6 runs (96 to 101 atoms): 1,089 to 2,146 s each on 4 vCPUs (AMD EPYC).", "r²SCAN+rVV10 relaxation in VASP, 6 runs (96 to 101 atoms): 768 to 3,635 s each on 16 vCPUs (AMD EPYC).", "r²SCAN response to a field in VASP, 3 runs (96 to 101 atoms): 3,006 to 3,530 s each on 16 vCPUs (AMD EPYC).", "r²SCAN+rVV10 force constants in VASP, 3 runs (96 to 101 atoms): 394 to 723 s each on 16 vCPUs (Intel Xeon).", "r²SCAN+rVV10 elastic constants in VASP, 6 runs (96 to 101 atoms): 779 to 9,885 s each on 16 vCPUs (AMD EPYC, Intel Xeon).", "HSE06 levels in VASP, 4 runs (96 to 101 atoms): 142 to 211 s each on 16 vCPUs (AMD EPYC).", "r²SCAN optical spectrum in VASP, 4 runs (96 to 101 atoms): 497 to 697 s each on 16 vCPUs (AMD EPYC, Intel Xeon).", "r²SCAN response to a field in VASP, with no result: 94 s on 16 vCPUs (AMD EPYC)."]}